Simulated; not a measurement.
{"defect": "a vacancy of O", "passivant": "H and F", "place": "0.1 Å into the amorphous Al₂O₃ from interface 1, bixbyite In₂O₃(001) under amorphous Al₂O₃", "stack": "amorphous Al₂O₃ on bixbyite In₂O₃(001)", "series": ["the passivants of one O vacancy (at O118, a vacancy of O) in a stack of amorphous Al₂O₃ on bixbyite In₂O₃(001), by the passivant"], "model": "The clean cell has 230 atoms and is 10.2 × 10.2 Å in the plane. It repeats 15 Å of bixbyite In₂O₃ and 12 Å of amorphous Al₂O₃, with no vacuum. The periodic stack has 15 Å of bixbyite In₂O₃(001), at its own lattice, and 12 Å of amorphous Al₂O₃, with two abrupt interfaces and no hydrogen. The glass was melted and quenched between the crystal's faces, with springs to keep the crystal whole, on the learned potential NEP89, and then annealed on the learned potential PET-MAD, while a restraint kept the layers from polarising along the normal. This one was chosen from 8 that r²SCAN relaxed, by their energies, gaps, built-in fields and odd coordinations. r²SCAN aged it by keeping whichever of 140 local disturbances lowered it, and relaxed its atoms and its period. It is one model of many possible local structures. The disorder of so small a cell leaves a built-in field of about 0.5 V/nm in the film, in HSE06, which shifts its levels with depth.", "method": "Plane-wave PAW DFT in our DFT code, with waves that fade out about a cutoff of 510 eV and end at 561, the one k-point (¼, ¼, ¼) and 0.01 eV of Gaussian smearing. The meta-GGA r²SCAN and the screened hybrid HSE06 each relaxed all the atoms, at a fixed lattice. The learned potential PET-MAD, which knows no charge, relaxed 56 starts of the bare defect and 106 with the passivant, and proposed their forms. Rough neutral single points, and then the relaxed states' orbitals, suggested which charges could be stable with the Fermi level between about -0.2 and 4.2 eV on HSE06's scale below. No charge past ±4 was tried, nor past ±2 in a cell that differs from the clean one only by an O atom or an added H. r²SCAN relaxed the likeliest forms, and any that were built by rule, with the charge +2, +1 or 0 when bare and +2 or 0 with the passivant. In each charge that the bare defect or the passivated one held, it also relaxed any new form among the lowest two that another learned potential found from those forms and 32 or more distortions. For the bare and the passivated defect that search had two rounds, whose starts and forms are counted together, repeats included. The second had more and other distortions, and handed up to twice as many forms to r²SCAN. The search also started again from lower forms that other searches of this cell had reached. The bare defect's new moves were then tried in the passivated cell too. HSE06 relaxed the lowest of them, and further starts. Each charge's lowest state was then solved again with a free spin and a search for lower electronic states. A charge counts only if it stays at the defect, and its periodic images are removed by this study's own solution of Komsa and Pasquarello's model for layered dielectrics. The single points are only of the charges that HSE06 holds. So small a cell can't show a shallow level. A layer's band edges are calculated apart, in the same functional on a k-mesh, and lined up by the potential at its inner atoms. They are the bulk material's, and lack a thin layer's confinement, though a monolayer's are those of the lone sheet. A crystal's have r²SCAN's shift from spin–orbit coupling, which nothing else has, and a glass's lie in the tails of its bands. No energy has vibrations or temperature.", "known_errors": "Against 10 measured activation energies of H₂'s reaction with dangling bonds and of the H's loss, with zero-point terms, HSE06 was 0.35 eV off on average (16% of their size). That missed our marks, but beat predicting no change between like cases. The others' mean misses were: HISS 0.36 eV (17%), r²SCAN 0.39 eV (18%). At the Si and Ge of a channel, its barriers counted from H₂ in the gas were on average 0.33 eV too low (21%), and its energies to free an H atom 0.48 eV too high (18%). Some of the measured barriers count from H₂ dissolved in the oxide, which could move that first error by 0.1 eV (6%) either way. Those are all in Si, SiGe, SiC or SiO₂, and no other material's, passivant's or step's energy was checked. r²SCAN's anharmonic X–H stretches were on average 2.6% from 12 measured ones, some of them on free surfaces. That failed our check, as it did no better between like cases than predicting no change. Against 10 measured levels of dangling bonds at Si and SiC under SiO₂, HSE06 was 0.58 eV off on average (28% of the gap). That failed our check, as it did no better between like cases than predicting no change. On Si its +1/0 levels were on average 0.31 eV too low (28%), and its 0/−1 levels 0.13 eV too high (12%). On SiC those of a C adatom over a second-layer C, which may not be the measured centre, were 2.01 eV too high (62%). Against 46 measured levels of main-group defects in bulk crystals, placed in the middle of such stacks' channels, HSE06 gave a value for 43, and was 0.13 eV off on average (7% of the gap). That missed our marks, but beat predicting no change between like cases. Against 24 measured levels of transition metals placed likewise, HSE06 was 0.18 eV off on average (13% of the gap). That passed our check. Against 9 measured levels in insulators, which are less surely assigned, HSE06 gave a value for 7, and was 0.54 eV off on average (8% of the insulator's calculated gap), mostly too low. That missed our marks, but beat predicting no change between like cases. Against 36 measured valence offsets at insulators, HSE06 was 0.73 eV off on average (36% of their size), mostly too low. That missed our marks, but beat predicting no change between like cases. HSE06's isotropic hyperfine couplings were a median of 22% from 9 measured ones. That missed our marks, but beat predicting no change between like cases. A 4×4 k-mesh moved r²SCAN's formation energies of seven defects by up to 0.03 eV (about 1%) in a stack on Si that is 12 Å wide, and a Si vacancy's by 0.18 eV (about 5%) in one of 11 Å. The search for forms had one round unless the method says two, and it can miss a lower one, above all in a glass. After one round, a harder search put some charge over 0.1 eV lower in r²SCAN in 18 of 70 random defects, by 0.55 eV on average (19% of those formation energies) and up to 1.3. After two, a third round did so in 8 of 50 others, by 0.47 eV on average (23% of those formation energies) and up to 1.0. A state with fewer than two unpaired electrons had our DFT code's light search for lower electronic states, and its standard one lowered none of 180 such states. In 139 defects, VASP's r²SCAN levels on the same structures differed by 0.02 eV on average (0.8% of the first layer's HSE06 gap). In 73 cases drawn at random, a wider search from another seed found a passivated form over 0.1 eV lower in r²SCAN for 21, by up to 3.44 eV (74% of its binding energy). In 69 cases, VASP's r²SCAN binding energy on the same structures differed by 0.03 eV on average (0.5%).", "notes": ["Bare: In HSE06's charge +2, +1 and 0 the stack has rebonded well beyond the defect, and an atom over 5 Å away has moved by over 1 Å. Its energy and levels include that rearrangement.", "Bare: No vacancy was annealed. An ionic glass can close up around an ionised one, so charge +2 may reach lower forms, which would raise its levels. In two bulk cells of amorphous IGZO, anneals gained 0.5 to 0.9 eV, though much of that may have been the glass's own ageing.", "Bare: The defect may have further levels in its own layer's wider gap, since a charge whose orbital lies in the bands of bixbyite In₂O₃ can't be kept on it here.", "Bare: At a level outside the gap of bixbyite In₂O₃, one of the two charges would in time give its carrier to those bands. It stays at the defect here, since this thin cell's gap is wider or its own atoms hold it.", "With the passivant: Other charges were tried only in r²SCAN, which gave none that HSE06 took up. This cell can't show a shallow level.", "With the passivant: The defect may have further levels in its own layer's wider gap, since a charge whose orbital lies in the bands of bixbyite In₂O₃ can't be kept on it here.", "Bare: In HSE06's charge +2 and +1 the atoms that have moved or rebonded reach nearly or right across the cell, so that form may need its own periodic images. "], "conventions": "Edges, levels and orbitals count from each functional's own valence edge of bixbyite In₂O₃, where that layer comes nearest to the bare defect. A built-in field makes that edge vary with depth, which moves any energy that changes the charge. A binding energy is what it takes to remove the passivant, and a reaction energy is negative where passivation gives energy off. An energy at an edge or at mid-gap has the Fermi level there in bixbyite In₂O₃, and each defect in its lowest held charge. Atoms keep their numbers in the clean stack, added ones follow those, and z runs across the layers. Each near atom is at its periodic image nearest the defect, so a bond may cross the cell's edge. An IAO charge is an atom's charge in our DFT code's intrinsic atomic orbitals.", "band_edges_eV": {"HSE06": {"bixbyite In₂O₃": {"valence": 0.0, "conduction": 2.6}, "amorphous Al₂O₃": {"valence": -0.17, "conduction": 5.27}}, "HISS": {"bixbyite In₂O₃": {"valence": 0.0, "conduction": 3.55}, "amorphous Al₂O₃": {"valence": -0.25, "conduction": 6.25}}, "TASK": {"bixbyite In₂O₃": {"valence": 0.0, "conduction": 2.67}, "amorphous Al₂O₃": {"valence": -0.13, "conduction": 5.99}}, "r²SCAN": {"bixbyite In₂O₃": {"valence": 0.0, "conduction": 1.67}, "amorphous Al₂O₃": {"valence": -0.05, "conduction": 4.32}}, "G₀W₀ from HSE06, in the bulk crystal, on HSE06's scale, with no like correction to the defect's levels": {"known_error": "G₀W₀'s edges aren't shown to be better than the hybrids'. It has no vertex terms or vibrations, its gap of Si is 1.41 eV, or 26% over the 1.12 measured at room temperature, and a start from r²SCAN made seven crystals' gaps 6 to 15% narrower.", "bixbyite In₂O₃": {"valence": -0.86, "conduction": 2.54}}}, "binding_energy_eV": {"against a free H atom and a free F atom": {"with both in charge +2": {"HSE06": 7.33, "HISS": 7.57, "r²SCAN": 7.65}, "at the valence edge": {"HSE06": 7.33, "HISS": 7.57, "r²SCAN": 7.65}, "at mid-gap": {"HSE06": 7.33, "HISS": 7.57, "r²SCAN": 7.65}, "at the conduction edge": {"HSE06": 7.33, "HISS": 7.45, "r²SCAN": 7.65}}}, "reaction_energy_at_mid-gap_eV": {"exchanging atoms with H₂ molecules and F₂ molecules": {"HSE06": -4.28, "HISS": -4.66, "r²SCAN": -4.46}, "from HF": {"HSE06": -1.38, "HISS": -1.62, "r²SCAN": -1.64}}, "effect on the gap of bixbyite In₂O₃": {"bare, it has the charge +2 across the gap, as a fixed charge or an ionised donor; with the passivant, it has the charge +2 across the gap, as a fixed charge or an ionised donor": ["HSE06", "r²SCAN"], "bare, it has a deep level in the gap; with the passivant, it has the charge +2 across the gap, as a fixed charge or an ionised donor": ["HISS"]}, "lowest_held_charges_as_the_Fermi_level_rises_through_that_gap": {"bare": {"HSE06": ["+2"], "HISS": ["+2", "+1"], "TASK": ["+2", "0"], "r²SCAN": ["+2"]}, "passivated": {"HSE06": ["+2"], "HISS": ["+2"], "r²SCAN": ["+2"]}}, "charge_transition_levels_eV": {"bare": {"+2/+1": {"HSE06": 2.81, "HISS": 3.42, "TASK": 2.36, "r²SCAN": 2.04}, "+1/0": {"HSE06": 2.97, "HISS": 3.66, "TASK": 2.34, "r²SCAN": 2.19}}, "passivated": "No deep level was found."}, "agreement_of_the_functionals": {"spread_of_the_binding_energy_at_mid-gap": "0.32 eV, or 4% of HSE06's binding energy", "all_give_the_reaction_with_the_elements_one_sign": true, "all_give_one_effect_on_the_gap": false}, "bare_at_mid-gap_in_HSE06": [{"charge": "+2", "net_spin_moment_mu_B": 0, "atoms": [{"atom": "Al127", "bonds_angstrom": {"O188": 1.71, "O216": 1.738, "O194": 1.819, "O180": 1.864}, "bond_angles_degrees": [88.4, 100.1, 103.4, 107.1, 123.7, 126.7], "iao_charge": 1.3, "iao_charge_in_the_clean_stack": 1.31}, {"atom": "Al130", "bonds_angstrom": {"O219": 1.75, "O176": 1.765, "O190": 1.773, "O113": 1.784}, "bond_angles_degrees": [96.2, 104.1, 105.0, 113.8, 116.5, 117.6], "iao_charge": 1.33, "iao_charge_in_the_clean_stack": 1.33}, {"atom": "In47", "bonds_angstrom": {"O219": 2.102, "O205": 2.11, "O99": 2.111, "O216": 2.147, "O98": 2.181}, "iao_charge": 1.25, "iao_charge_in_the_clean_stack": 1.26}, {"atom": "In45", "bonds_angstrom": {"O190": 2.069, "O97": 2.074, "O104": 2.075, "O86": 2.083}, "bond_angles_degrees": [81.8, 85.1, 89.3, 101.0, 110.7, 164.1], "iao_charge": 1.29, "iao_charge_in_the_clean_stack": 1.28}, {"atom": "In42", "bonds_angstrom": {"O194": 2.078, "O87": 2.113, "O86": 2.138, "O102": 2.14, "O103": 2.177}, "iao_charge": 1.27, "iao_charge_in_the_clean_stack": 1.26}, {"atom": "O117", "bonds_angstrom": {"Al121": 1.753, "Al156": 1.831, "In46": 2.318}, "bond_angles_degrees": [85.9, 108.9, 154.5], "iao_charge": -0.89, "iao_charge_in_the_clean_stack": -0.89}, {"atom": "O194", "bonds_angstrom": {"Al121": 1.804, "Al127": 1.819, "In42": 2.078}, "bond_angles_degrees": [90.9, 101.1, 136.0], "iao_charge": -0.88, "iao_charge_in_the_clean_stack": -0.85}, {"atom": "O116", "bonds_angstrom": {"Al159": 1.757, "Al160": 1.779, "Al153": 1.864}, "bond_angles_degrees": [92.2, 110.7, 112.7], "iao_charge": -0.89, "iao_charge_in_the_clean_stack": -0.88}], "distances_across_the_defect_angstrom": {"Al130–In45": 3.39, "Al127–In45": 3.49, "Al127–In47": 3.55, "Al130–In47": 3.63, "Al127–Al130": 3.9, "In47–In45": 3.95}, "new_bonds_angstrom": {"In46–O117": 2.32, "O116–Al160": 1.78, "Al127–O180": 1.86, "Al127–O194": 1.82, "Al130–O219": 1.75, "Al133–O230": 1.82, "Al139–O204": 2.03, "Al156–O203": 1.89, "Al164–O221": 1.84}, "broken_bonds_angstrom": {"In42–O117": 2.74, "In45–O194": 2.87, "O116–Al127": 3.64, "Al121–O188": 3.56, "Al128–O204": 2.9, "Al133–O196": 3.07, "Al133–O221": 3.1, "Al156–O180": 3.64, "Al160–O219": 3.3, "Al161–O230": 2.45, "Al164–O203": 2.73}, "largest_move_of_a_host_atom_angstrom": {"within 5 Å": 1.3, "beyond": 1.13}, "included_correction_for_periodic_images_eV": 0.31}], "passivated_in_HSE06": [{"charge": "+2", "net_spin_moment_mu_B": 0, "atoms": [{"atom": "H231", "bonds_angstrom": {"O216": 0.982}, "iao_charge": 0.37}, {"atom": "F232", "bonds_angstrom": {"Al127": 1.773, "In47": 2.201, "In45": 2.328}, "bond_angles_degrees": [101.6, 110.9, 131.5], "iao_charge": -0.48}, {"atom": "Al127", "bonds_angstrom": {"O188": 1.757, "F232": 1.773, "O216": 1.795, "O116": 1.884, "O194": 2.096}, "iao_charge": 1.36, "iao_charge_in_the_clean_stack": 1.31}, {"atom": "Al130", "bonds_angstrom": {"O190": 1.764, "O113": 1.772, "O176": 1.782, "O115": 1.875, "O227": 2.282}, "iao_charge": 1.31, "iao_charge_in_the_clean_stack": 1.33}, {"atom": "In47", "bonds_angstrom": {"O205": 2.049, "O98": 2.051, "O99": 2.084, "O219": 2.109, "F232": 2.201}, "iao_charge": 1.29, "iao_charge_in_the_clean_stack": 1.26}, {"atom": "In45", "bonds_angstrom": {"O97": 2.119, "O104": 2.121, "O190": 2.121, "O194": 2.188, "O86": 2.205, "F232": 2.328}, "iao_charge": 1.29, "iao_charge_in_the_clean_stack": 1.28}, {"atom": "O216", "bonds_angstrom": {"H231": 0.982, "Al127": 1.795, "In44": 2.268}, "bond_angles_degrees": [101.1, 105.3, 152.2], "iao_charge": -0.79, "iao_charge_in_the_clean_stack": -0.88}, {"atom": "Al133", "bonds_angstrom": {"O180": 1.741, "O196": 1.767, "O221": 1.791, "O210": 1.809}, "bond_angles_degrees": [88.7, 95.9, 114.3, 115.2, 116.8, 121.1], "iao_charge": 1.37, "iao_charge_in_the_clean_stack": 1.32}], "distances_across_the_defect_angstrom": {"Al127–In45": 3.2, "Al127–In47": 3.28, "Al130–In45": 3.74, "Al127–Al130": 4.09, "In47–In45": 4.13, "Al130–In47": 5.07}, "new_bonds_angstrom": {"In45–F232": 2.33, "In47–F232": 2.2, "O115–Al130": 1.88, "Al127–O194": 2.1, "Al127–F232": 1.77, "Al130–O227": 2.28, "O216–H231": 0.98}, "broken_bonds_angstrom": {"In47–O216": 3.06, "Al133–O165": 2.89, "Al133–O217": 3.18, "Al148–O210": 2.37, "Al150–O196": 3.05}, "largest_move_of_a_host_atom_angstrom": {"within 5 Å": 1.2, "beyond": 0.62}, "included_correction_for_periodic_images_eV": 0.23, "near_atoms_angstrom": {"F232": [0.15, -0.87, -0.58], "Al127": [-0.75, -0.13, 0.76], "O216": [-0.81, 1.56, 0.15], "O116": [0.78, 0.02, 1.85], "In47": [1.63, 0.54, -1.4], "H231": [-0.46, 2.11, 0.88], "O194": [-2.39, -0.47, -0.5], "O188": [-1.97, -0.8, 1.83], "O219": [2.86, -0.65, -0.17], "In45": [-1.51, -2.13, -1.62], "O99": [0.34, 1.6, -2.65], "O205": [2.44, 2.23, -0.58], "O224": [0.6, 2.71, 1.91], "Al159": [1.05, 1.38, 3.0], "O190": [-0.69, -3.4, -0.13], "In44": [-0.95, 3.08, -1.52], "Al140": [1.63, 3.28, 0.58], "O176": [0.93, -2.88, 2.2], "O98": [2.4, -0.7, -2.84], "O86": [-2.27, -0.77, -3.18], "Al130": [0.72, -3.94, 0.78], "O104": [0.04, -3.01, -2.77], "O227": [0.57, 4.27, -0.4], "O230": [-0.33, 1.77, 3.98], "O180": [-3.67, 1.28, 2.16], "O113": [2.26, -3.94, -0.11], "Al161": [-0.53, 3.45, 3.21], "O210": [-2.44, -0.29, 4.38], "O97": [-2.81, -3.51, -2.56], "O115": [-0.44, -4.9, 1.9], "Al133": [-3.62, 0.98, 3.88], "O221": [-3.94, 2.41, 4.91], "O196": [-5.04, 0.2, 4.58]}}], "hydrogen's_vibrations_in_r²SCAN": {"charge": "+2", "stretches_with_only_that_bond's_atoms_moving_per_cm": [{"bond": "O216–H231", "length_angstrom": 0.987, "with_H": {"harmonic": 3231, "anharmonic_fundamental": 2915}, "with_D": {"harmonic": 2352, "anharmonic_fundamental": 2186}}]}, "higher_forms_with_the_passivant": {"charge +2": {"HSE06": [{"eV_higher": 0.12, "net_spin_moment_mu_B": 0, "new_bonds_angstrom": {"In46–O117": 2.41, "In47–F232": 2.12, "O113–Al140": 2.24, "O115–Al140": 1.83, "Al127–O194": 2.22, "Al127–F232": 1.77, "Al130–O219": 1.82, "Al160–O205": 1.9, "O216–H231": 0.98}, "broken_bonds_angstrom": {"In43–O113": 3.02, "In47–O216": 3.47, "In47–O219": 2.6, "O115–Al161": 2.55, "Al133–O165": 2.9, "Al133–O217": 3.25, "Al140–O205": 4.28, "Al148–O210": 2.45, "Al150–O196": 3.06}}], "r²SCAN": [{"eV_higher": 0.08, "net_spin_moment_mu_B": 0, "new_bonds_angstrom": {"In45–F232": 2.41, "In47–F232": 2.12, "O113–Al140": 2.24, "O115–Al140": 1.83, "Al127–O194": 2.21, "Al127–F232": 1.78, "Al130–O219": 1.82, "Al160–O205": 1.9, "O216–H231": 0.99}, "broken_bonds_angstrom": {"In43–O113": 3.02, "In47–O216": 3.45, "In47–O219": 2.61, "O115–Al161": 2.55, "Al133–O165": 2.89, "Al133–O217": 3.25, "Al140–O205": 4.28, "Al148–O210": 2.43, "Al150–O196": 3.05}}, {"eV_higher": 0.27, "net_spin_moment_mu_B": 0, "new_bonds_angstrom": {"In45–F232": 2.3, "In47–F232": 2.2, "O115–Al130": 1.86, "Al127–O176": 1.86, "Al127–O190": 2.11, "Al127–F232": 1.78, "Al130–O227": 1.89, "Al140–O216": 2.05, "Al153–O215": 1.91, "Al159–O170": 1.88, "O216–H231": 0.96}, "broken_bonds_angstrom": {"Al125–O215": 2.86, "Al127–O216": 3.5, "Al133–O165": 2.95, "Al133–O217": 3.34, "Al141–O170": 2.5, "Al148–O210": 2.57, "Al150–O196": 3.04}}, {"eV_higher": 0.36, "net_spin_moment_mu_B": 0, "new_bonds_angstrom": {"In45–F232": 2.36, "In47–F232": 2.27, "O115–Al130": 1.87, "Al127–F232": 1.78, "O216–H231": 0.99}, "broken_bonds_angstrom": {"In47–O216": 2.89, "Al133–O165": 2.86, "Al133–O217": 3.16, "Al148–O210": 2.35, "Al150–O196": 3.0}}, {"eV_higher": 0.39, "net_spin_moment_mu_B": 0, "new_bonds_angstrom": {"In45–F232": 2.33, "In47–F232": 2.24, "Al127–F232": 1.75, "Al130–O203": 1.93, "Al130–O227": 2.17, "Al164–O221": 1.91, "O216–H231": 0.98}, "broken_bonds_angstrom": {"In47–O216": 2.97, "Al148–O165": 2.48, "Al164–O203": 3.41}}, {"eV_higher": 0.54, "net_spin_moment_mu_B": 0, "new_bonds_angstrom": {"In45–F232": 2.32, "In47–F232": 2.22, "Al127–O194": 2.12, "Al127–F232": 1.76, "Al130–O203": 1.95, "Al130–O227": 2.17, "Al133–O230": 1.93, "Al139–O204": 2.08, "Al164–O221": 1.85, "O216–H231": 0.98}, "broken_bonds_angstrom": {"In47–O216": 2.89, "Al128–O204": 2.71, "Al133–O196": 3.02, "Al133–O221": 2.97, "Al164–O203": 3.28}}, {"eV_higher": 0.77, "net_spin_moment_mu_B": 0, "new_bonds_angstrom": {"Al127–F232": 1.83, "Al130–F232": 1.84, "O216–H231": 1.0}, "broken_bonds_angstrom": {"In44–O216": 2.6}}, {"eV_higher": 0.81, "net_spin_moment_mu_B": 0, "new_bonds_angstrom": {"In47–F232": 2.19, "Al127–F232": 1.78, "Al130–O219": 1.95, "O216–H231": 0.98}, "broken_bonds_angstrom": {"In47–O216": 3.18, "In47–O219": 2.55, "Al164–O171": 2.53}}]}}, "charges_tried_and_not_held_with_the_passivant": {"r²SCAN": {"0": "an electron lay in the stack's own empty states, wholly or in part"}}, "run_times": ["r²SCAN relaxation in our DFT code, 37 runs (229 to 231 atoms): 73 to 779 s each on 16 vCPUs (AMD EPYC, AMD EPYC 9755, Intel Xeon, Intel Xeon 6975P-C).", "search of the defect's forms with the learned potential PET-MAD, 4 runs (229 to 231 atoms): 357 to 741 s each on 16 vCPUs (AMD EPYC).", "r²SCAN single point with a search for lower states in our DFT code, 5 runs (229 to 231 atoms): 100 to 213 s each on 16 vCPUs (AMD EPYC, AMD EPYC 9755).", "r²SCAN rough single points on the proposed forms in our DFT code, 12 runs (229 to 231 atoms): 65 to 341 s each on 16 vCPUs (AMD EPYC, Intel Xeon, Intel Xeon 6975P-C).", "relaxations with a learned potential, and not DFT, 8 runs (229 to 231 atoms): 9 to 30 s each on one shared H100.", "HSE06 relaxation in our DFT code, 3 runs (230 to 231 atoms): 186 to 350 s each on 16 vCPUs (AMD EPYC).", "HSE06 single point with a search for lower states in our DFT code, 2 runs (230 to 231 atoms): 371 to 905 s each on 32 vCPUs (AMD EPYC, AMD EPYC 9755).", "HSE06 relaxation in our DFT code, 4 runs (229 atoms): 15 to 18 s each on one H200.", "HSE06 single point with a search for lower states in our DFT code, 3 runs (229 atoms): 28 to 65 s each on one H200.", "r²SCAN relaxation in our DFT code, 8 runs (229 to 231 atoms): 11 to 20 s each on one H100.", "r²SCAN single point with a search for lower states in our DFT code, 3 runs (229 atoms): 11 to 19 s each on one H100.", "HSE06 relaxation in our DFT code, 3 runs (229 atoms): 12 to 19 s each on one H100.", "HSE06 single point with a search for lower states in our DFT code, 3 runs (229 atoms): 33 to 59 s each on one H100.", "HISS single point with a search for lower states in our DFT code, 3 runs (229 atoms): 43 to 72 s each on one H100.", "HISS single point with a search for lower states in our DFT code, 2 runs (230 to 231 atoms): 462 to 678 s each on 32 vCPUs (AMD EPYC, Intel Xeon).", "TASK single point with a search for lower states in our DFT code, 3 runs (229 atoms): 10 to 13 s each on one H100.", "TASK single point with a search for lower states in our DFT code (230 atoms): 94 s on 16 vCPUs (AMD EPYC).", "r²SCAN displacements of hydrogen in our DFT code (231 atoms): 633 s on 16 vCPUs (Intel Xeon)."]}